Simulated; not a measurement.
{"formula": "Y2H4S", "space_group": "R-3m", "property": "refractive index and optical absorption", "method": {"name": "r²SCAN by independent particles, moved to HSE06's gap, without excitons, local fields, phonons or spin–orbit coupling", "program": "dft", "known_error": "In our tests on 54 crystals with direct gaps over 1.2 eV, it missed the refractive index measured below the gap by 3% on average, while Abbe numbers were about a quarter too high, and absorption near the edge was often only half the measured."}, "notes": ["The onsets share the error of HSE06's gap. In our tests on 150 semiconductors to which it gave 1 to 4 eV, HSE06 missed the measured gap by 0.3 eV on average, and was up to about 1 eV too narrow in ionic ones.", "The remaining notes are on the crystal's structure and ground state.", "The gap in r²SCAN is typically 20 to 30% too narrow, by our tests."], "structure": {"cell": {"a": 3.718, "c": 20.879}, "sites": [["Y", "6c", 0, 0, 0.2438], ["H", "6c", 0, 0, 0.1374], ["H", "6c", 0, 0, 0.4323], ["S", "3a", 0, 0, 0]], "relaxed_in": "r²SCAN", "starting_structure": "a calculated one from the Alexandria database"}, "values": {"refractive_index_at_long_wavelengths": 2.56, "electronic_permittivity": 6.56, "refractive_index_at_589_nm": 2.99, "refractive_index_at_589_nm_by_polarisation": {"across c": 3.17, "along c": 2.6}, "birefringence_at_long_wavelengths": 0.178, "birefringence_at_589_nm": 0.576, "abbe_number": null, "onset_of_direct_absorption_at_1_per_μm_eV": 2.11, "onset_above_band_gap_eV": 0.24, "onset_of_direct_absorption_at_10_per_μm_eV": 3.06, "direct_absorption_at_589_nm_per_μm": 0, "efficiency_of_an_ideal_solar_cell_0.5_μm_thick_by_direct_absorption_percent": 17.4}, "ground_state": {"method": "r²SCAN", "program": "dft", "energy_above_hull_meV_per_atom": 0, "magnetic_order": "none"}, "notes_on_the_results": {"notes": ["Every transition is moved up by 0.41 eV, which makes the least direct gap 2.11 eV, as in HSE06. The band gap in HSE06 is 1.87 eV, and without phonons nothing is absorbed between the two.", "The transition across r²SCAN's least direct gap, at Γ, is allowed: its Kane energy 2|p|²/m is 11.80 eV, as a mean over polarisations (18 across c and 0.00 along c). That is summed over the 2 transitions within about 0.03 eV of the lowest.", "Some polarisation reaches 1 per μm at 2.11 eV, and at 2.48 eV all of them do, a spread of 0.37 eV. By axis, it is first reached at 2.11 eV across c and 2.48 eV along c.", "Up to 9 eV, the mean ε₂, smoothed by 0.1 eV, has peaks of 1.7 at 2.4 eV and 10 at 5.7 eV.", "The mean index doesn't rise from 656 nm to 486, where it is 2.78 and 2.78, so it has no Abbe number.", "Sunlight (AM1.5G) offers 17.7 mA/cm² above the band gap of 1.87 eV, of which a film 500 nm thick on a mirror, with no reflection at its front, absorbs 12.1 by direct transitions. With only the radiative loss of a perfect absorber with that gap, a film's efficiency would be 17.4%."]}, "run_times": {"this_property": ["HSE06 single point with band energies (7 atoms, 108 k-points, bands at 3 k-points): 8 s on 16 vCPUs (AMD EPYC).", "r²SCAN single point with independent-particle optics (7 atoms, 242 k-points, 121-point k-mesh for the optics, 46 bands, k·p interpolation between the k-points): 10 s on 4 vCPUs (AMD EPYC).", "r²SCAN single point with independent-particle optics (7 atoms, 242 k-points, 1 k-point for the optics, 21 empty bands): 4 s on 4 vCPUs (AMD EPYC).", "Together these used 3.1 vCPU-minutes."]}}